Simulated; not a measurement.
{"material": "amorphous Zr₀.₇Ca₀.₃O₁.₇ on Si₃Ge", "family": "amorphous insulators on silicon, germanium and other cubic channels", "design": {"channel": "Si3Ge", "host": "Zr", "guest": "Ca", "share": 0.3, "nitrogen": 0}, "what": "one cell of amorphous Zr₀.₇Ca₀.₃O₁.₇", "formula": "Ca11Zr26O63", "method": "Quenched from the melt with the learned potential PET-MAD, which also gave the vibrations, and relaxed with its cell in r²SCAN (our DFT code). The gap with vibrations is from one snapshot, so its difference from the gap at rest is noisy. A gap is at Γ. It passes over one filled level for every 20 anions, and up to as many empty ones that are spread over fewer than ten atoms. The optical permittivity is from r²SCAN in VASP.", "check_against_measurements": {"summary": "This method failed its check, against internal photoemission from one group on 12 channels and photoemission from seven groups on silicon. Between channels, a change in the insulator's conduction edge over the channel's valence edge was 0.68 eV off (root mean square), where 0.5 was allowed and predicting no change gives 0.70. A change of insulator was 0.69 eV off for electrons, against 0.64, and 0.87 for holes, against 0.92. Without silica, both were about twice as far off as predicting no change. Against internal photoemission, the conduction edges of insulators other than silica lay 0.5 eV too low on silicon, on average, and 0.5 eV too high on germanium. Barriers for holes were 0.7 eV too high on average, and Al₂O₃'s and HfO₂'s on silicon 0.9 to 2.3 eV too high. Nine of the alloy channels weren't compared, SiGe among them. The channel's gap, which the barrier for electrons subtracts, is unchecked, as are the density, the permittivity and the bonds.", "properties": {}}, "caveats": ["By our own rule, a cell is partly crystallised if its cations' strongest Bragg peak is over half a perfect crystal's. Glassy ones have 0.15 to 0.4 of it, and some lie between.", "The hybrid's gaps of these glasses can miss those of real films by about 2 eV either way. Silica's is 9.9 eV against a measured 8.9 (Afanas'ev and Stesmans, 2000)."], "quench_ps": 13.8, "partly_crystallised": false, "density_g_cm3": 4.421, "optical_permittivity_zz": 3.944, "gap_ev": {"r2scan": 4.397, "hse06": 5.47, "dielectric_dependent_pbe0": 6.27, "dielectric_dependent_pbe0_with_vibrations": 5.946}, "cations": {"Ca": {"anions_around": 5.909, "median_bond_angstrom": 2.348}, "Zr": {"anions_around": 6.077, "median_bond_angstrom": 2.114}}, "largest_force_left_ev_angstrom": 0.031, "structure_from_learned_potential": {"lattice_angstrom": [[11.288, 0.0, 0.0], [0.0, 11.288, 0.0], [0.0, 0.0, 11.288]], "sites_fractional": [["Ca", 0.9646, 0.0856, 0.8483], ["O", 0.7821, 0.6375, 0.4688], ["O", 0.2546, 0.7523, 0.2937], ["Zr", 0.5019, 0.0356, 0.3705], ["Ca", 0.3671, 0.5993, 0.8261], ["Zr", 0.6923, 0.5704, 0.3161], ["Zr", 0.5284, 0.3734, 0.9365], ["Zr", 0.9866, 0.8448, 0.7283], ["O", 0.1758, 0.9543, 0.1212], ["O", 0.0443, 0.6979, 0.0205], ["O", 0.6486, 0.0555, 0.2584], ["Zr", 0.7012, 0.8866, 0.2383], ["O", 0.919, 0.8407, 0.5663], ["O", 0.7878, 0.0675, 0.9515], ["O", 0.2318, 0.8748, 0.523], ["Zr", 0.7495, 0.595, 0.8706], ["Zr", 0.2, 0.2732, 0.4494], ["O", 0.6468, 0.8444, 0.5961], ["Ca", 0.1525, 0.5788, 0.3171], ["Zr", 0.9549, 0.0751, 0.3794], ["O", 0.812, 0.2342, 0.7701], ["O", 0.0601, 0.2636, 0.8433], ["O", 0.5699, 0.2842, 0.7666], ["O", 0.3655, 0.2951, 0.5103], ["Zr", 0.6351, 0.6716, 0.5835], ["Ca", 0.424, 0.483, 0.5399], ["O", 0.9396, 0.4731, 0.755], ["O", 0.6424, 0.7496, 0.8591], ["Zr", 0.4786, 0.189, 0.6197], ["Ca", 0.5103, 0.8617, 0.7485], ["Ca", 0.7906, 0.8692, 0.9448], ["O", 0.1276, 0.7353, 0.7788], ["Zr", 0.0212, 0.866, 0.1184], ["O", 0.9117, 0.5154, 0.969], ["Ca", 0.2234, 0.8605, 0.9223], ["Ca", 0.7538, 0.1541, 0.1225], ["O", 0.5698, 0.6339, 0.1938], ["Zr", 0.0401, 0.6041, 0.8613], ["O", 0.0323, 0.635, 0.4631], ["O", 0.602, 0.2193, 0.9955], ["Zr", 0.6902, 0.2598, 0.4121], ["O", 0.0534, 0.1671, 0.234], ["O", 0.3083, 0.178, 0.7087], ["O", 0.4345, 0.3914, 0.0981], ["O", 0.0373, 0.917, 0.3274], ["Zr", 0.7155, 0.37, 0.6787], ["Zr", 0.6708, 0.1416, 0.8488], ["O", 0.7915, 0.7181, 0.261], ["O", 0.8362, 0.9584, 0.7453], ["O", 0.0684, 0.4703, 0.1557], ["O", 0.5718, 0.0527, 0.7359], ["O", 0.5132, 0.2147, 0.3391], ["Zr", 0.555, 0.7129, 0.0262], ["O", 0.5497, 0.8632, 0.3435], ["O", 0.0642, 0.3739, 0.3853], ["Zr", 0.212, 0.3204, 0.773], ["Zr", 0.2508, 0.0037, 0.6434], ["O", 0.41, 0.045, 0.5343], ["O", 0.1364, 0.1089, 0.4588], ["O", 0.625, 0.3996, 0.3076], ["O", 0.3736, 0.3896, 0.8454], ["O", 0.1644, 0.3735, 0.6127], ["O", 0.8866, 0.7094, 0.8108], ["O", 0.3921, 0.7419, 0.9644], ["O", 0.3371, 0.0269, 0.2877], ["O", 0.3277, 0.9212, 0.7699], ["Zr", 0.2171, 0.1286, 0.1693], ["O", 0.2342, 0.2107, 0.0251], ["Ca", 0.9774, 0.4657, 0.5512], ["Ca", 0.4348, 0.6963, 0.3224], ["O", 0.8388, 0.2146, 0.3095], ["Zr", 0.7739, 0.9751, 0.5755], ["O", 0.6371, 0.1079, 0.5074], ["Zr", 0.4394, 0.3643, 0.2727], ["O", 0.7246, 0.4103, 0.8797], ["O", 0.5567, 0.5506, 0.931], ["O", 0.0096, 0.715, 0.2366], ["Zr", 0.2147, 0.905, 0.3556], ["O", 0.1773, 0.4893, 0.8698], ["O", 0.8611, 0.9346, 0.1468], ["Zr", 0.906, 0.3504, 0.8916], ["O", 0.351, 0.4998, 0.349], ["O", 0.0905, 0.992, 0.7222], ["O", 0.6238, 0.8695, 0.0778], ["O", 0.8151, 0.935, 0.3929], ["O", 0.8905, 0.1068, 0.5343], ["O", 0.5597, 0.5967, 0.441], ["O", 0.7021, 0.5477, 0.6935], ["Ca", 0.2357, 0.4042, 0.0496], ["O", 0.8026, 0.3561, 0.5232], ["O", 0.9045, 0.2868, 0.0613], ["Zr", 0.9131, 0.6056, 0.1299], ["O", 0.2749, 0.2744, 0.2734], ["O", 0.5821, 0.3362, 0.5562], ["O", 0.0054, 0.9091, 0.9394], ["Zr", 0.9194, 0.7512, 0.4038], ["O", 0.8453, 0.4798, 0.2458], ["O", 0.4706, 0.648, 0.6599], ["Zr", 0.9689, 0.3378, 0.2261], ["O", 0.7657, 0.6677, 0.0366]]}, "structure_after_r2scan": {"lattice_angstrom": [[11.144, 0.029, -0.069], [0.029, 11.541, 0.115], [-0.069, 0.115, 11.159]], "sites_fractional": [["Ca", 0.9597, 0.0854, 0.8284], ["O", 0.7823, 0.6418, 0.4779], ["O", 0.2556, 0.7545, 0.2748], ["Zr", 0.5071, 0.0378, 0.3646], ["Ca", 0.3587, 0.6014, 0.823], ["Zr", 0.6929, 0.5717, 0.3261], ["Zr", 0.5303, 0.375, 0.9422], ["Zr", 0.9885, 0.8414, 0.7322], ["O", 0.172, 0.9634, 0.1201], ["O", 0.0406, 0.6961, 0.0213], ["O", 0.6471, 0.0434, 0.2448], ["Zr", 0.696, 0.8786, 0.234], ["O", 0.922, 0.8384, 0.5662], ["O", 0.79, 0.0653, 0.9496], ["O", 0.2443, 0.8794, 0.5063], ["Zr", 0.7493, 0.5896, 0.8715], ["Zr", 0.2018, 0.2755, 0.4552], ["O", 0.6402, 0.847, 0.595], ["Ca", 0.1553, 0.5818, 0.3172], ["Zr", 0.9609, 0.0741, 0.3825], ["O", 0.8108, 0.2353, 0.7771], ["O", 0.0543, 0.2591, 0.8366], ["O", 0.567, 0.2862, 0.7722], ["O", 0.3753, 0.2997, 0.4918], ["Zr", 0.6302, 0.6757, 0.5925], ["Ca", 0.4244, 0.4815, 0.5455], ["O", 0.926, 0.4735, 0.757], ["O", 0.6416, 0.7432, 0.8517], ["Zr", 0.4808, 0.1848, 0.6217], ["Ca", 0.5091, 0.8661, 0.7504], ["Ca", 0.7873, 0.868, 0.9387], ["O", 0.132, 0.729, 0.7832], ["Zr", 0.0222, 0.8625, 0.1134], ["O", 0.9096, 0.5143, 0.9743], ["Ca", 0.2282, 0.865, 0.9149], ["Ca", 0.7614, 0.1484, 0.1248], ["O", 0.5705, 0.6402, 0.1993], ["Zr", 0.0374, 0.6023, 0.8652], ["O", 0.0363, 0.6339, 0.466], ["O", 0.6035, 0.2202, 0.0034], ["Zr", 0.6938, 0.2631, 0.4179], ["O", 0.0547, 0.1701, 0.2382], ["O", 0.3075, 0.1809, 0.7], ["O", 0.4383, 0.3919, 0.1052], ["O", 0.0415, 0.9201, 0.3257], ["Zr", 0.7175, 0.3707, 0.6847], ["Zr", 0.6659, 0.1456, 0.8557], ["O", 0.7918, 0.7147, 0.2651], ["O", 0.8336, 0.9498, 0.7424], ["O", 0.0673, 0.473, 0.1618], ["O", 0.5656, 0.0579, 0.7409], ["O", 0.5272, 0.2128, 0.3272], ["Zr", 0.5551, 0.7084, 0.0241], ["O", 0.5436, 0.8646, 0.3417], ["O", 0.0649, 0.3747, 0.3913], ["Zr", 0.215, 0.3153, 0.7826], ["Zr", 0.248, 0.0063, 0.6265], ["O", 0.4105, 0.0529, 0.5274], ["O", 0.1384, 0.1138, 0.4696], ["O", 0.6225, 0.406, 0.323], ["O", 0.3734, 0.3951, 0.8469], ["O", 0.1747, 0.3754, 0.6173], ["O", 0.8858, 0.7038, 0.8075], ["O", 0.3913, 0.742, 0.9564], ["O", 0.3399, 0.0352, 0.2773], ["O", 0.327, 0.9288, 0.7608], ["Zr", 0.2165, 0.1365, 0.1632], ["O", 0.2329, 0.222, 0.0161], ["Ca", 0.9806, 0.4671, 0.5561], ["Ca", 0.4334, 0.6961, 0.328], ["O", 0.8396, 0.2139, 0.3136], ["Zr", 0.7729, 0.9686, 0.5689], ["O", 0.6411, 0.1043, 0.5033], ["Zr", 0.4384, 0.3625, 0.2831], ["O", 0.7238, 0.4072, 0.8867], ["O", 0.5566, 0.5492, 0.9356], ["O", 0.0108, 0.7168, 0.2383], ["Zr", 0.2221, 0.9047, 0.3347], ["O", 0.1659, 0.479, 0.8765], ["O", 0.8593, 0.9199, 0.1388], ["Zr", 0.9087, 0.3499, 0.8974], ["O", 0.3501, 0.5031, 0.3513], ["O", 0.0904, 0.9854, 0.713], ["O", 0.6201, 0.8643, 0.0694], ["O", 0.8159, 0.9335, 0.3881], ["O", 0.8929, 0.0995, 0.5373], ["O", 0.5589, 0.5978, 0.4495], ["O", 0.688, 0.542, 0.6975], ["Ca", 0.2372, 0.4092, 0.0605], ["O", 0.8073, 0.3592, 0.5285], ["O", 0.9056, 0.2882, 0.0681], ["Zr", 0.9111, 0.6075, 0.1338], ["O", 0.2703, 0.2786, 0.269], ["O", 0.5863, 0.3268, 0.5603], ["O", 0.0068, 0.9042, 0.9304], ["Zr", 0.9219, 0.7501, 0.4069], ["O", 0.8443, 0.4808, 0.2517], ["O", 0.4619, 0.6524, 0.6586], ["Zr", 0.9675, 0.3422, 0.2331], ["O", 0.7626, 0.6662, 0.037]]}, "run_times": ["r²SCAN and HSE06 on the channel's crystal in our DFT code (8 atoms): 120 s on 16 vCPUs (Intel Xeon).", "melt, quench and vibrations of the glass with PET-MAD, 6 runs (100 atoms): 851 to 1,569 s each on 4 vCPUs (AMD EPYC, Intel Xeon).", "r²SCAN relaxation of the glass in our DFT code, 6 runs (100 atoms): 178 to 319 s each on 16 vCPUs (Intel Xeon).", "levels of the glass in our DFT code, once with HSE06 and twice with dielectric-dependent PBE0, 6 runs (100 atoms): 159 to 782 s each on 16 vCPUs (AMD EPYC, Intel Xeon).", "melt and quench of the insulator on the channel with PET-MAD, 10 runs (220 atoms): 408 to 1,580 s each on 16 vCPUs (AMD EPYC, Intel Xeon).", "r²SCAN relaxation of the stack in our DFT code, 10 runs (220 atoms): 159 to 404 s each on 16 vCPUs (AMD EPYC, Intel Xeon)."]}